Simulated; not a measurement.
{"formula": "Ca2AlGeAs", "space_group": "P2_1/m", "property": "relaxed structure and formation energy", "method": {"name": "r²SCAN", "program": "dft", "known_error": "On compounds other than oxides and halides in our tests, it missed measured formation enthalpies by 0.06 eV per atom and volumes by 1.6% on average. Its competing phases and elements may have used any of our builds. Put on one zero, their energies agreed within 0.13 meV per atom in nine of ten, but about one magnetic run in fifty ended in another state."}, "notes": ["A learned potential took the relaxation's first steps, and DFT finished it. No distortion of lower symmetry was looked for, except any that an order of spins or orbitals brings, so the crystal may be unstable against one.", "The hull is built from a list of measured and predicted phases of these elements, in the same method. Most of those were relaxed by a learned potential and then loosely by DFT, which in a few left the potential's cell as it was.", "A label such as Ca1 counts that element's sites, in the structure's order.", "Our list of phases has no other structure of this formula, so none was compared."], "caution": "Some of these results are doubtful; see the notes after them.", "values": {"formation_energy_eV_per_atom": -0.897, "energy_above_hull_meV_per_atom": 32, "cohesive_energy_eV_per_atom": 3.8, "band_gap_eV": 0.17, "gap_is_direct": true, "least_direct_gap_eV": 0.17, "density_g_per_cm3": 3.44, "volume_Å3_per_atom": 24.58, "magnetic_order": "none", "dimensions_of_bonding": 3, "is_polar": false, "nearest_neighbours_Å": {"Al–As": 2.53, "Al–Ge": 2.58, "Ca–As": 2.92}, "neighbours": {"Ca1": "2 As at 2.93 Å, 3 Ge (1 at 2.96 and 2 at 3.29 Å) and 2 Al at 3.08 Å [1 more Ge at 3.66 Å]", "Ca2": "4 As (2 at 2.92, 1 at 3.21 and 1 at 3.45 Å), 1 Al at 3.12 Å and 2 Ge at 3.33 Å [CaAs₄, with angles of 92, 94, 98 and 166°]", "Al": "1 As at 2.53 Å, 3 Ge at 2.58 Å, 3 Ca (2 at 3.08 and 1 at 3.12 Å) and 2 Al at 3.10 Å", "Ge": "3 Al at 2.58 Å and 5 Ca (1 at 2.96, 2 at 3.29 and 2 at 3.33 Å) [1 more Ca at 3.66 Å]", "As": "1 Al at 2.53 Å and 6 Ca at 2.92 to 3.45 Å"}, "shortest_distances_of_other_pairs_Å": {"Ca–Ca": 3.95}, "lowest_mixture_of_other_formulas": [{"formula": "Ca3As2", "space_group": "Pnma", "share_of_atoms": 0.5, "formation_energy_eV_per_atom": -1.376, "structure_is_from": "our own calculations"}, {"formula": "CaAl2Ge2", "space_group": "P-3m1", "share_of_atoms": 0.5, "formation_energy_eV_per_atom": -0.481, "structure_is_from": "the Materials Project"}], "energy_above_that_mixture_meV_per_atom": 32}, "structure": {"cell": {"a": 6.608, "b": 4.267, "c": 8.733, "beta": 93.57}, "sites": [["Ca", "2e", 0.1469, 0.25, 0.352], ["Ca", "2e", 0.2471, 0.25, 0.9099], ["Al", "2e", 0.5165, 0.25, 0.6288], ["Ge", "2e", 0.7021, 0.25, 0.3779], ["As", "2e", 0.761, 0.25, 0.8629]], "relaxed_in": "r²SCAN", "before_relaxation": {"source": "a calculated one from the Alexandria database", "space_group": "P2_1/m", "cell": {"a": 6.642, "b": 4.295, "c": 8.774, "beta": 93.56}, "sites": [["Ca", "2e", 0.1483, 0.25, 0.3515], ["Ca", "2e", 0.2472, 0.25, 0.909], ["Al", "2e", 0.5172, 0.25, 0.6289], ["Ge", "2e", 0.703, 0.25, 0.3769], ["As", "2e", 0.7622, 0.25, 0.8644]]}}, "notes_on_the_results": {"notes": ["With a gap as narrow as this crystal's, r²SCAN can put the wrong valley lowest, as it does in Ge.", "Through its 2 As, Ca1 shares an edge with 1 Ca, and corners with 8 Ca (Ca–As–Ca 81 to 169°). Through its 4 As, Ca2 shares edges with 5 Ca, and corners with 10 Ca (Ca–As–Ca 81 to 169°). That count leaves out Al and Ge.", "The formation energy is relative to fcc Ca, fcc Al, diamond Ge and black As (not its usual form).", "No moments survive from a start with parallel spins.", "The band gap is direct, at Γ.", "In r²SCAN, a gap as narrow as this crystal's is often half the real one, or less."]}, "run_times": {"relaxation_and_ground_state": ["The learned potential PET-MAD, first guess at the structure, which DFT may not use (10 atoms): 15 s on 4 vCPUs (AMD EPYC).", "r²SCAN single point, 4 runs (10 atoms): from 11 s (48 k-points, light settings) to 19 s (144 k-points) on 4 vCPUs, summing to 63 s.", "r²SCAN relaxation (10 atoms, 80 k-points, 5 steps): 10 s on 16 vCPUs (AMD EPYC).", "r²SCAN single point with band energies (10 atoms, 96 k-points, bands at 154 k-points): 7 s on 16 vCPUs (AMD EPYC).", "r²SCAN single point with band energies, 2 runs (10 atoms, 96 k-points): 17 s (bands at 5 k-points) and 18 s (bands at 11 k-points) on 4 vCPUs (Intel Xeon).", "Together these used 12 vCPU-minutes."]}}